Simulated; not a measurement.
{"formula": "RhSnS", "space_group": "P2_1/c", "property": "phonon spectrum", "method": {"name": "harmonic phonons by finite displacements in r²SCAN", "program": "The DFT code for the forces and phonopy 4.13 for the interpolation, with our own scripts for the force constants and sums", "known_error": "In our tests of r²SCAN on insulators without moments, the highest optical frequency at Γ, without any longitudinal shift, was typically 1.3% from the measured one (91 crystals) and the entropy at 298 K 1.2% (62), with nine in ten within about 6 and 4%, but one soft polar mode was 30% too low."}, "notes": ["The force constants are from frozen waves at 8 distinct wavevectors, on a superlattice that is at least 12 Å across.", "The sums over the modes are given whether or not the crystal survives to each temperature, and leave out anharmonicity and thermal expansion.", "An instability between the calculated wavevectors could be missed, as could a weak one to a uniform strain.", "The Debye temperature is that of a Debye spectrum with the same mean frequency, and can lie far from the usual one, which rests on the sound waves.", "The dispersion's lines are in the reciprocal axes of the conventional cell, and run from Γ up to the wave that doubles the primitive cell. A point with * is interpolated, which is least sure for the lowest branches, and can make a real mode imaginary. Without the LO–TO splitting, its longitudinal modes may be too low at ζ = 0, and any interpolated point is less sure.", "Wavevectors q are in the reciprocal axes of the conventional cell.", "The values leave out spin–orbit coupling."], "caution": "Some of these results are doubtful; see the notes after them.", "values": {"has_imaginary_modes": false, "highest_frequency_cm-1": 392, "optical_frequencies_at_gamma_cm-1": [89, 93, 112, 118, 118, 118, 136, 141, 144, 166, 168, 170, 176, 179, 181, 192, 193, 197, 198, 228, 231, 257, 263, 265, 272, 289, 306, 309, 320, 349, 357, 361, 392], "frequencies_at_zone_boundary_cm-1": {"q = (1/2, 0, 0)": [61, 73, 79, 79, 111, 121, 125, 130, 134, 135, 138, 141, 156, 166, 170, 170, 173, 179, 190, 206, 207, 208, 229, 235, 245, 270, 272, 278, 286, 309, 312, 313, 352, 360, 363, 385], "q = (0, 0, 1/2)": [70, 70, 76, 76, 116, 116, 125, 125, 128, 128, 137, 137, 166, 166, 175, 175, 182, 182, 196, 196, 210, 210, 227, 227, 262, 262, 275, 275, 299, 299, 310, 310, 353, 353, 376, 376], "q = (0, 1/2, 0)": [73, 73, 82, 82, 110, 110, 119, 119, 128, 128, 143, 143, 154, 154, 170, 170, 182, 182, 193, 193, 200, 200, 229, 229, 260, 260, 267, 267, 298, 298, 313, 313, 358, 358, 377, 377], "q = (1/2, 0, 1/2)": [91, 91, 92, 92, 109, 109, 122, 122, 127, 127, 139, 139, 160, 160, 176, 176, 185, 185, 194, 194, 206, 206, 220, 220, 250, 250, 272, 272, 294, 294, 312, 312, 358, 358, 376, 376], "q = (1/2, 1/2, 1/2)": [91, 91, 98, 98, 108, 108, 113, 113, 125, 125, 144, 144, 167, 167, 178, 178, 180, 180, 194, 194, 201, 201, 228, 228, 243, 243, 274, 274, 300, 300, 314, 314, 362, 362, 377, 377], "q = (1/2, 1/2, 0)": [92, 92, 102, 102, 114, 114, 120, 120, 124, 124, 132, 132, 163, 163, 174, 174, 183, 183, 191, 191, 206, 206, 232, 232, 260, 260, 274, 274, 299, 299, 313, 313, 359, 359, 375, 375], "q = (0, 1/2, 1/2)": [94, 94, 100, 100, 113, 113, 113, 113, 123, 123, 139, 139, 161, 161, 180, 180, 182, 182, 196, 196, 204, 204, 235, 235, 260, 260, 271, 271, 301, 301, 313, 313, 360, 360, 374, 374]}, "dispersion_cm-1": {"(ζ, 0, 0)": {"ζ = 0": [0, 0, 0, 89, 93, 112, 118, 118, 118, 136, 141, 144, 166, 168, 170, 176, 179, 181, 192, 193, 197, 198, 228, 231, 257, 263, 265, 271, 289, 306, 309, 320, 349, 357, 361, 392], "ζ = 1/4*": [37, 43, 80, 90, 94, 114, 116, 120, 125, 132, 141, 142, 167, 168, 171, 172, 178, 181, 193, 198, 201, 205, 227, 230, 254, 265, 271, 273, 287, 307, 311, 317, 350, 358, 362, 389], "ζ = 1/2": [61, 73, 79, 79, 111, 121, 125, 130, 134, 135, 138, 141, 156, 166, 170, 170, 173, 179, 190, 206, 207, 208, 229, 235, 245, 270, 272, 278, 286, 309, 312, 313, 352, 360, 363, 385]}, "(0, ζ, 0)": {"ζ = 0": [0, 0, 0, 89, 93, 112, 118, 118, 118, 136, 141, 144, 166, 168, 170, 176, 179, 181, 192, 193, 197, 198, 228, 231, 257, 263, 265, 271, 289, 306, 309, 320, 349, 357, 361, 392], "ζ = 1/4*": [37, 47, 74, 96, 100, 101, 110, 118, 126, 132, 139, 147, 160, 163, 171, 176, 179, 182, 192, 195, 198, 199, 228, 231, 258, 262, 266, 270, 291, 306, 308, 318, 352, 361, 364, 388], "ζ = 1/2": [73, 73, 82, 82, 110, 110, 119, 119, 128, 128, 143, 143, 154, 154, 170, 170, 182, 182, 193, 193, 200, 200, 229, 229, 260, 260, 267, 267, 298, 298, 313, 313, 358, 358, 377, 377]}, "(0, 0, ζ)": {"ζ = 0": [0, 0, 0, 89, 93, 112, 118, 118, 118, 136, 141, 144, 166, 168, 170, 176, 179, 181, 192, 193, 197, 198, 228, 231, 257, 263, 265, 271, 289, 306, 309, 320, 349, 357, 361, 392], "ζ = 1/4*": [42, 42, 77, 88, 89, 112, 119, 121, 126, 132, 139, 143, 165, 170, 176, 176, 181, 182, 193, 194, 203, 205, 227, 228, 256, 265, 271, 274, 292, 304, 308, 316, 351, 356, 365, 387], "ζ = 1/2": [70, 70, 76, 76, 116, 116, 125, 125, 128, 128, 137, 137, 166, 166, 175, 175, 182, 182, 196, 196, 210, 210, 227, 227, 262, 262, 275, 275, 299, 299, 310, 310, 353, 353, 376, 376]}}, "density_of_states": {"bin_width_cm-1": 20, "percent_of_modes": [0, 0, 1, 2, 7, 9, 11, 4, 11, 10, 5, 6, 3, 8, 3, 8, 0, 4, 6, 2]}, "mean_frequency_cm-1": 204, "mean_frequency_by_element_cm-1": {"Rh": 183, "Sn": 138, "S": 292}, "debye_temperature_of_the_mean_frequency_K": 392, "widest_gap_cm-1": 29, "branch_groups": [{"branches": 28, "range_cm-1": [0, 278], "kinetic_energy_percent": {"Sn": 42, "Rh": 41, "S": 17}}, {"branches": 4, "range_cm-1": [286, 320], "kinetic_energy_percent": {"S": 90}}, {"branches": 4, "range_cm-1": [349, 392], "kinetic_energy_percent": {"S": 91}}], "zero_point_energy_meV_per_atom": 38.0, "vibrational_free_energy_meV_per_atom": {"50 K": 38, "100 K": 35, "200 K": 20, "298 K": -5, "600 K": -125, "1000 K": -342}, "vibrational_entropy_J_per_K_mol_atoms": {"50 K": 2.1, "100 K": 8.4, "200 K": 20.3, "298 K": 29.0, "600 K": 45.6, "1000 K": 58.2}, "isochoric_heat_capacity_J_per_K_mol_atoms": {"50 K": 5.1, "100 K": 13.4, "200 K": 20.5, "298 K": 22.8, "600 K": 24.4, "1000 K": 24.7}, "isochoric_specific_heat_at_298_K_J_per_g_K": 0.269, "mean_on_site_force_constant_N_per_m": {"Rh": 225, "Sn": 150, "S": 171}, "rms_displacement_along_one_axis_at_298_K_Å": {"Rh": 0.06, "Sn": 0.07, "S": 0.07}, "rms_displacement_along_one_axis_at_0_K_Å": {"Rh": 0.032, "Sn": 0.034, "S": 0.045}, "rms_displacement_by_axis_at_298_K_Å": {"Rh": {"a": 0.06, "b": 0.06, "c": 0.061}, "Sn": {"a": 0.071, "b": 0.068, "c": 0.071}, "S": {"a": 0.07, "b": 0.067, "c": 0.068}}}, "structure": {"cell": {"a": 6.234, "b": 6.208, "c": 6.264, "beta": 111.93}, "sites": [["Rh", "4e", 0.2024, 0.0128, 0.1945], ["Sn", "4e", 0.3516, 0.6319, 0.1272], ["S", "4e", 0.1499, 0.1313, 0.8186]], "relaxed_in": "r²SCAN", "starting_structure": "a calculated one from the Alexandria database"}, "ground_state": {"method": "r²SCAN", "program": "dft", "energy_above_hull_meV_per_atom": 0, "magnetic_order": "none"}, "notes_on_the_results": {"notes": ["With so small a gap the electrons are smeared by 0.15 eV, as a metal's are, which can put some of them across it.", "The band gap in r²SCAN is too small for Born charges, so the LO–TO splitting is left out near Γ, and the top of each band of modes may be too low. So may the highest frequency, and any gap between the bands may be too wide or not be real.", "The zone's boundary is listed only where a wave doubles the cell. The softest mode there has 46% of its kinetic energy on Sn, 39% on Rh and 15% on S, and moves the atoms mostly along c. S moves furthest.", "The remaining notes are on the crystal's structure and ground state.", "In r²SCAN, a gap as narrow as this crystal's is often half the real one, or less."]}, "run_times": {"this_property": ["r²SCAN single point, 82 runs: from 11 s (12 atoms, 320 k-points) to 3.6 min (24 atoms, 160 k-points) on 16 vCPUs, summing to 81 min.", "phonopy, phonon spectrum and thermal properties from given force constants (12 atoms): 2 s on 4 vCPUs (Intel Xeon).", "phonopy, phonon density of states from given force constants (12 atoms): 1 s on 4 vCPUs (Intel Xeon).", "phonopy, phonon dispersion from given force constants (12 atoms): 1 s on 4 vCPUs (Intel Xeon).", "Together these used 22 vCPU-hours."]}}